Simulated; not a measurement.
{"formula": "PtO2", "space_group": "Pnnm", "property": "point defect", "of": {"defect": "Cl on O's site"}, "method": {"name": "r²SCAN supercell at one k-point, searched from several starting structures in PBEsol, relaxed in VASP, given its energies by single points in our DFT code, corrected for its size, and set against HSE06's band edges", "program": "VASP 6.6.1 for the supercells' structures, with our DFT code for their energies, our DFT code for the band edges and the permittivity, and pydefect 0.10.1 for the correction", "known_error": "Twenty donors' levels were 0.15 eV from measured ones on average, but the seven deeper than 0.1 eV were 0.4 off and the worst 1.4; formation energies were 0.5 eV off for Schottky and Frenkel pairs, nearly all in halides, and a like calculation of neutral oxygen vacancies was 0.8 eV off. All those tests but the oxygen vacancies' had VASP's energies for the supercells, and not our DFT code's. The cells weren't relaxed again in our DFT code, which would usually change the energies only slightly."}, "notes": ["Charges from +1 to −1 were calculated, in a supercell of 78 atoms whose images lie 9.6 Å apart. There, at one mean-value k-point, away from Γ, VASP relaxed eight defect structures with PBEsol, and then, with r²SCAN, the best at each charge that the defect held. A relaxation stops, often at its first step in the second functional, once it is predicted to gain under 4 meV more in the first or 8 meV in the second, and that gain is counted. One that runs out of steps may have up to 50 meV left. The size correction (after Kumagai and Oba) uses a static permittivity of 14.7 to 15.2 by axis.", "Only the nearest neighbours are listed, so longer bonds may be left out.", "The remaining notes are on the crystal's structure and ground state.", "The measured crystal that matches it was made under high pressure, and may be only metastable at normal pressure."], "caution": "Some of these results are doubtful; see the notes after them.", "values": {"host_band_gap_eV": 2.04, "stable_charges": [1, 0], "further_charges_may_be_stable": true, "transition_levels": [{"charges": "+1/0", "above_valence_band_eV": null, "below_conduction_band_eV": null}], "formation_energy_with_fermi_level_at_valence_band_top_eV": {"+1": 1.87, "0": null}, "formation_energy_with_fermi_level_in_mid_gap_eV": 2.89, "growth_for_these_energies": {"chemical_potentials_from_elements_at_0_K_eV": {"Cl": -1.2, "O": -0.8}, "in_equilibrium_with": ["Cl₂ gas at 1000 K and 1 bar", "solid Pt₃O₄ from the Materials Project"]}}, "structure": {"cell": {"a": 4.53, "b": 4.51, "c": 3.147}, "sites": [["Pt", "2a", 0, 0, 0], ["O", "4g", 0.2621, 0.3578, 0]], "relaxed_in": "r²SCAN", "starting_structure": "a measured one from the Crystallography Open Database"}, "ground_state": {"method": "r²SCAN", "program": "our DFT code", "energy_above_hull_meV_per_atom": 0, "magnetic_order": "none"}, "notes_on_the_results": {"notes": ["Aligned by the mean electrostatic potential, HSE06's valence-band top lies 0.93 eV below r²SCAN's, and its conduction-band bottom 0.34 eV above r²SCAN's, whose gap is 0.78 eV with the supercell's settings. These values leave out spin–orbit coupling, which hardly changes the ground state's gap. Unless it is said below, a deep level stays put while those edges move, so its depth changes by that edge's shift.", "The formation energies and levels are from single points in our DFT code with r²SCAN, at the same k-point, on the structures that VASP relaxed: the perfect cell's and the defect's at a charge of +1. The elements' energies are our DFT code's too, as the chemical potentials are. The structures, the spins, the orbitals that decide which states count and the band masses are VASP's. So are r²SCAN's own gap and band edges above.", "The level (+1/0) isn't settled: at a charge of 0, no state was found that holds its electron, but with a calculated band mass of 2.8 free-electron masses that would be bound too tightly for a hydrogen-like model. It isn't known whether the defect can turn negative.", "At a charge of +1, it has 3 Pt at 2.18 to 2.21 Å and 1 O at 2.56 Å, where O had 3 Pt at 2.01 Å and 1 O at 2.70 Å.", "By these energies the crystal can't form from O₂ at 1000 K and 1 bar (−1.10 eV for O), so the growth that needs the least of that gas is taken, whether or not it is the best.", "At a charge of −1 the extra electrons spread widely from each of the search's usual starting structures that settled in PBEsol, whose conduction band lies too low. So four distorted starting structures were relaxed again at a k-point where that band lies 0.13 eV higher. None gave a settled structure with those electrons localised in the gap. A DX centre isn't ruled out.", "These further numbers aren't settled. With a calculated band mass of 2.8 free-electron masses, a hydrogen-like model would bind the electron at a charge of 0 by roughly 0.17 eV, though it doesn't hold for so tight an orbit.", "These numbers aren't settled, and are only for information. With the Fermi level at the valence-band top, the formation energy came out at 3.75 eV or less at a charge of 0. A bound isn't a run's energy, but that of the next charge with a weakly bound carrier added.", "The remaining notes are on the crystal's structure and ground state.", "In our tests on compounds of Rh, Ir, Pd, Pt or Au with oxygen or a halogen, so narrow a gap in r²SCAN was typically 45 to 65% narrower than HSE06's, which may itself be too wide."]}, "run_times": {"this_property": ["Our DFT code, r²SCAN single point, 3 runs: from 6 s (6 atoms, 175 k-points) to 28 s (78 atoms, 1 k-point, charged cell) on 4 vCPUs, summing to 59 s.", "Our DFT code, HSE06 single point with band energies (6 atoms, 250 k-points, bands at 10 k-points): 53 s on 16 vCPUs (AMD EPYC).", "Our DFT code, r²SCAN single point with band energies (6 atoms, 441 k-points, bands at 4 k-points): 6 s on 4 vCPUs (AMD EPYC).", "Our DFT code, r²SCAN DFPT Γ-point phonons, permittivity and Born charges with their ground state (6 atoms, 350 k-points, further k-points of its own for the field's response): 16 s on 16 vCPUs (AMD EPYC).", "pydefect, finite-size charge corrections, 7 runs: 2 to 3 s each on 4 vCPUs (AMD EPYC), summing to 20 s.", "Its runs, timed or not, include those on the perfect crystal, and any on an element, but not those behind its hull of competing phases."]}}